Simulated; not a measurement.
{"material": "ErPt₂ on AlGaAs₂(001)", "family": "metallic compounds on III–V and II–VI semiconductors", "design": {"semiconductor": "AlGaAs2", "face": "(001)", "contact": "ErPt2"}, "name": "ErPt₂ on AlGaAs₂(001)", "semiconductor": "AlGaAs2", "semiconductor_face": "(001)", "contact": "ErPt2", "contact_structure": "relaxed from COD 1524291", "contact_space_group": "Fd-3m", "spin": "none, so any magnetic order is left out", "terminating_element": null, "segregated_element": null, "method": "Periodic cells of alternating semiconductor and contact, each with two interfaces and its own orientation of the contact, which takes the strain. The learned potential PET-MAD chose each cell's endings and arrangement. Our DFT code then relaxed all but the semiconductor's middle in r²SCAN (PAW, 480 eV). A barrier joins r²SCAN's Fermi level to the bulk's HSE06 band edges through the electrostatic potential in that middle, with spin–orbit coupling in the valence edge. It and the interface energy are means of the cell's two interfaces. The interface energy is against the bulk semiconductor and the strained contact, whose strain energy is the learned potential's, at the chemical potentials given, which are in the middle of any range that is left free, and against the pure element for any added atoms. That with no reservoir has each cell at the potentials that favour it least, of those that the two crystals allow with the difference between the two mixed elements held as given. A relaxation has settled once its forces are under 0.12 eV/Å and the next step promises under 0.03 eV, or once they are under 0.35 eV/Å and two steps have gained under 0.03 eV.", "check_against_measurements": {"summary": "This method failed its comparison with measurements on such contacts. Against 47 published barriers of cleanly laid contacts on III–V crystals, nearly all pure metals and two on an antimony-covered face, it was 0.30 eV off (root mean square), and 0.19 eV too low on average. The difference between two contacts on one crystal was 0.22 eV off, which is worse than the 0.17 eV of predicting none, though the difference between two semiconductors under one metal did beat that. These compounds, the ordered alloys and interface energies are unchecked. So these values are this method's, and aren't known to be a real contact's.", "properties": {}}, "known_limit": "Where our DFT code holds a lanthanide's 4f shell in the core, it uses pslibrary's PAW files with an added f projector. That projector was set by agreement with VASP, so a repeat in VASP isn't wholly independent.", "notes": ["arsenic's chemical potential is against its layers as r²SCAN relaxed them, which lie much further apart than in grey arsenic", "the 4f electrons of Er are held in the core, as for a trivalent atom", "every interface is clean and at 0 K; the search lets the outer 3 to 4 Å of each crystal mix, which for a reactive metal can take up most or all of the contact, as that may be only 11 Å thick", "the search is short and can miss the lowest arrangement, and the barriers have no image lowering or band bending", "the k-mesh is shifted to leave out the zone's centre, so states at a band's very edge aren't sampled; a negative barrier means that the Fermi level lies in the band, and its size is rough", "VASP supplied the band edges' small steps from the k-mesh to the true extrema, and the spin–orbit shift", "the learned potential was given Y in place of Er", "the two mixed elements' chemical potentials differ as the energies of formation of AlAs and GaAs do, or as nearly as the contact allows", "AlGaAs₂ is an ordered crystal, which stands for the alloy with equal parts", "a parent compound's calculated gap is 0.2 to 0.4 eV too narrow, so this crystal's is probably narrower than the real alloy's"], "caution": "Some of these results are doubtful; see the notes after them.", "electron_barrier_eV": 0.5, "hole_barrier_eV": 1.24, "hse06_band_gap_eV": 1.74, "interface_energy_J_per_m2": 0.51, "interface_energy_with_no_reservoir_J_per_m2": 1.2, "values_are": "means over the cells", "cells_without_a_result": 0, "barrier_standard_error_eV": 0.13, "barrier_standard_error_is": "from the difference between a cell's two interfaces", "chemical_potentials_against_the_elements_eV": {"Al": -0.79, "Ga": -0.45, "As": -0.45, "Er": -1.82, "Pt": -0.91}, "cells": [{"contact_face": "(111)", "contact_strains_percent": [5.7, 1.7], "area_angstrom2": 80.6, "formula": "Al18As40Er21Ga20Pt37", "electron_barrier_eV": 0.65, "hole_barrier_eV": 1.09, "interface_energy_J_per_m2": 0.49, "k_mesh": [6, 2, 1], "largest_force_eV_per_angstrom": 0.102, "relaxation_settled": true, "thickest_mixed_layer_angstrom": 0.7, "contact_atoms": 58, "contact_atoms_over_3.6_angstrom_from_the_semiconductors": 36, "structure_from_the_learned_potential": {"lattice_angstrom": [[4.015, 4.015, 0.0], [-12.044, 8.029, 0.0], [-4.895, 2.148, 36.429]], "species": ["Pt", "Pt", "Pt", "Pt", "Pt", "Pt", "Pt", "Pt", "Pt", "Er", "Er", "Er", "Al", "Al", "Pt", "Pt", "Al", "Er", "As", "As", "As", "As", "As", "Ga", "Ga", "Ga", "Ga", "Ga", "As", "As", "As", "As", "As", "Al", "Al", "Al", "Al", "Al", "As", "As", "As", "As", "As", "Ga", "Ga", "Ga", "Ga", "Ga", "As", "As", "As", "As", "As", "Al", "Al", "Al", "Al", "Al", "As", "As", "As", "As", "As", "Ga", "Ga", "Ga", "Ga", "Ga", "As", "As", "As", "As", "As", "Al", "Al", "Al", "Al", "Al", "As", "As", "As", "As", "As", "Ga", "Ga", "Ga", "Ga", "Ga", "As", "As", "As", "As", "As", "Er", "Er", "Er", "Er", "Pt", "Er", "Pt", "Pt", "Pt", "Pt", "Pt", "Pt", "Pt", "Pt", "Pt", "Pt", "Er", "Er", "Er", "Pt", "Pt", "Pt", "Er", "Er", "Er", "Pt", "Pt", "Pt", "Pt", "Pt", "Pt", "Pt", "Pt", "Pt", "Er", "Er", "Er", "Pt", "Pt", "Pt", "Er", "Er", "Er"], "cartesian_positions_angstrom": [[-0.079, 6.612, -12.824], [-1.379, 2.134, -12.863], [3.199, 3.354, -12.65], [1.205, 1.368, -12.499], [-5.436, 8.456, -12.382], [-2.753, 7.37, -12.317], [-7.105, 6.191, -12.373], [-8.178, 8.74, -12.237], [-2.215, 4.703, -12.35], [-4.713, 4.754, -10.923], [-10.293, 7.056, -10.755], [0.146, 3.918, -10.792], [-3.797, 8.715, -10.553], [-0.897, 0.813, -10.612], [-2.563, 2.645, -10.489], [-9.537, 10.251, -10.232], [-2.173, 6.092, -10.172], [-6.682, 7.708, -9.856], [0.492, 1.892, -8.718], [-0.117, 6.146, -8.699], [-8.426, 5.944, -8.495], [-4.192, 6.153, -8.56], [-7.873, 10.056, -8.496], [0.021, 4.001, -7.254], [-4.052, 4.093, -7.135], [-11.972, 8.048, -7.083], [-4.038, 8.034, -7.009], [-8.074, 8.089, -7.01], [-10.038, 8.029, -5.62], [-2.009, 8.041, -5.67], [-6.049, 8.008, -5.636], [2.013, 4.04, -5.753], [-1.986, 4.008, -5.768], [-6.022, 10.037, -4.256], [-2.007, 6.022, -4.256], [-6.022, 6.022, -4.256], [-10.037, 10.037, -4.256], [-2.007, 2.007, -4.256], [-8.029, 6.022, -2.844], [0.0, 6.022, -2.844], [-4.015, 6.022, -2.844], [-8.029, 10.037, -2.844], [0.0, 2.007, -2.844], [-8.029, 8.029, -1.422], [-4.015, 4.015, -1.422], [-4.015, 8.029, -1.422], [0.0, 0.0, -1.422], [0.0, 4.015, -1.422], [-10.037, 8.029, 0.0], [-2.007, 8.029, 0.0], [-6.022, 8.029, 0.0], [2.007, 4.015, 0.0], [-2.007, 4.015, 0.0], [-6.022, 10.037, 1.411], [-2.007, 6.022, 1.411], [-6.022, 6.022, 1.411], [-10.037, 10.037, 1.411], [-2.007, 2.007, 1.411], [-8.029, 6.022, 2.822], [0.0, 6.022, 2.822], [-4.015, 6.022, 2.822], [-8.029, 10.037, 2.822], [0.0, 2.007, 2.822], [-8.029, 8.029, 4.245], [-4.015, 4.015, 4.245], [-4.015, 8.029, 4.245], [0.0, 0.0, 4.245], [0.0, 4.015, 4.245], [-10.031, 8.016, 5.696], [-2.01, 8.027, 5.69], [-6.034, 8.05, 5.67], [2.01, 4.008, 5.688], [-2.0, 3.995, 5.662], [-6.05, 6.053, 7.055], [-2.006, 5.988, 7.056], [-1.973, 2.008, 7.085], [-10.024, 10.028, 7.091], [-6.057, 10.025, 7.117], [0.015, 5.976, 8.454], [-4.039, 6.02, 8.453], [-8.041, 6.02, 8.515], [0.036, 1.963, 8.544], [-8.061, 10.085, 8.576], [-4.153, 3.984, 9.823], [0.145, 3.98, 9.917], [-3.918, 8.003, 9.902], [-8.166, 8.04, 9.92], [0.024, 0.035, 10.085], [-2.036, 4.107, 11.051], [-6.045, 7.966, 11.262], [-1.952, 7.96, 11.617], [-10.016, 7.992, 11.691], [2.034, 3.958, 11.718], [-7.882, 5.966, 12.706], [-4.045, 6.013, 12.792], [-7.977, 9.975, 12.832], [0.129, 5.822, 12.847], [-2.032, 3.942, 13.365], [0.181, 1.838, 13.436], [-5.936, 8.11, 13.683], [2.053, 3.808, 14.797], [-5.965, 5.809, 15.26], [-3.824, 7.836, 15.328], [-7.389, 11.336, 15.28], [-2.483, 2.415, 15.465], [-0.517, 4.406, 15.491], [-8.673, 6.426, 15.398], [-9.375, 9.238, 15.363], [-3.205, 5.116, 15.462], [0.143, 1.777, 16.948], [-6.626, 8.44, 16.511], [-1.163, 7.126, 16.555], [-9.876, 7.579, 17.483], [-4.444, 6.318, 17.467], [1.346, 4.627, 17.395], [-8.744, 10.638, 17.912], [-7.494, 5.348, 17.883], [-2.153, 4.086, 18.0], [-8.109, 7.991, 19.45], [-2.742, 6.696, 19.538], [-1.405, 1.378, 19.681], [-10.769, 8.726, 19.768], [-5.432, 7.395, 19.686], [-0.061, 6.012, 19.277], [-6.157, 10.032, 19.691], [-4.778, 4.68, 19.56], [0.627, 3.367, 19.651], [-8.727, 10.739, 21.28], [-7.449, 5.363, 21.137], [-2.0, 3.981, 21.248], [-6.852, 8.378, 21.769], [-1.008, 6.966, 21.599], [0.121, 1.938, 21.884], [-9.665, 7.665, 22.261], [-4.304, 6.219, 22.18], [1.076, 4.96, 22.319]]}, "structure_relaxed_in_r2scan": {"lattice_angstrom": [[4.015, 4.015, 0.0], [-12.044, 8.029, 0.0], [-4.895, 2.198, 36.214]], "species": ["Pt", "Pt", "Pt", "Pt", "Pt", "Pt", "Pt", "Pt", "Pt", "Er", "Er", "Er", "Al", "Al", "Pt", "Pt", "Al", "Er", "As", "As", "As", "As", "As", "Ga", "Ga", "Ga", "Ga", "Ga", "As", "As", "As", "As", "As", "Al", "Al", "Al", "Al", "Al", "As", "As", "As", "As", "As", "Ga", "Ga", "Ga", "Ga", "Ga", "As", "As", "As", "As", "As", "Al", "Al", "Al", "Al", "Al", "As", "As", "As", "As", "As", "Ga", "Ga", "Ga", "Ga", "Ga", "As", "As", "As", "As", "As", "Al", "Al", "Al", "Al", "Al", "As", "As", "As", "As", "As", "Ga", "Ga", "Ga", "Ga", "Ga", "As", "As", "As", "As", "As", "Er", "Er", "Er", "Er", "Pt", "Er", "Pt", "Pt", "Pt", "Pt", "Pt", "Pt", "Pt", "Pt", "Pt", "Pt", "Er", "Er", "Er", "Pt", "Pt", "Pt", "Er", "Er", "Er", "Pt", "Pt", "Pt", "Pt", "Pt", "Pt", "Pt", "Pt", "Pt", "Er", "Er", "Er", "Pt", "Pt", "Pt", "Er", "Er", "Er"], "cartesian_positions_angstrom": [[-0.009, 6.518, -12.698], [-1.313, 2.138, -12.788], [3.163, 3.309, -12.678], [1.24, 1.244, -12.46], [-5.415, 8.474, -12.346], [-2.684, 7.36, -12.197], [-7.026, 6.155, -12.32], [-8.141, 8.705, -12.183], [-2.22, 4.691, -12.283], [-4.69, 4.72, -10.878], [-10.277, 6.996, -10.776], [0.158, 3.889, -10.834], [-3.809, 8.732, -10.525], [-0.905, 0.744, -10.605], [-2.522, 2.604, -10.38], [-9.523, 10.242, -10.238], [-2.187, 6.05, -10.092], [-6.727, 7.711, -9.919], [0.455, 1.94, -8.706], [-0.13, 6.127, -8.645], [-8.416, 5.971, -8.478], [-4.222, 6.145, -8.54], [-7.84, 10.054, -8.49], [0.014, 3.989, -7.235], [-4.07, 4.088, -7.123], [-11.988, 8.059, -7.103], [-4.049, 8.054, -7.011], [-8.056, 8.082, -7.024], [-10.036, 8.034, -5.63], [-2.022, 8.04, -5.652], [-6.049, 8.012, -5.615], [2.007, 4.036, -5.725], [-2.001, 4.009, -5.744], [-6.022, 10.037, -4.256], [-2.007, 6.022, -4.256], [-6.022, 6.022, -4.256], [-10.037, 10.037, -4.256], [-2.007, 2.007, -4.256], [-8.029, 6.022, -2.844], [0.0, 6.022, -2.844], [-4.015, 6.022, -2.844], [-8.029, 10.037, -2.844], [0.0, 2.007, -2.844], [-8.029, 8.029, -1.422], [-4.015, 4.015, -1.422], [-4.015, 8.029, -1.422], [0.0, 0.0, -1.422], [0.0, 4.015, -1.422], [-10.037, 8.029, 0.0], [-2.007, 8.029, 0.0], [-6.022, 8.029, 0.0], [2.007, 4.015, 0.0], [-2.007, 4.015, 0.0], [-6.022, 10.037, 1.411], [-2.007, 6.022, 1.411], [-6.022, 6.022, 1.411], [-10.037, 10.037, 1.411], [-2.007, 2.007, 1.411], [-8.029, 6.022, 2.822], [0.0, 6.022, 2.822], [-4.015, 6.022, 2.822], [-8.029, 10.037, 2.822], [0.0, 2.007, 2.822], [-8.029, 8.029, 4.245], [-4.015, 4.015, 4.245], [-4.015, 8.029, 4.245], [0.0, 0.0, 4.245], [0.0, 4.015, 4.245], [-10.032, 8.011, 5.689], [-2.009, 8.023, 5.685], [-6.034, 8.046, 5.661], [2.009, 3.998, 5.683], [-2.003, 3.988, 5.658], [-6.045, 6.052, 7.068], [-2.011, 5.977, 7.074], [-1.976, 1.997, 7.101], [-10.025, 10.016, 7.114], [-6.057, 10.017, 7.13], [0.01, 5.964, 8.464], [-4.043, 6.013, 8.482], [-8.036, 6.004, 8.511], [0.031, 1.929, 8.555], [-8.057, 10.055, 8.591], [-4.172, 3.961, 9.86], [0.151, 3.953, 9.931], [-3.901, 8.0, 9.944], [-8.146, 8.003, 9.954], [0.038, -0.008, 10.127], [-2.036, 4.075, 11.034], [-6.032, 7.9, 11.267], [-1.966, 7.915, 11.645], [-10.024, 7.92, 11.695], [2.026, 3.885, 11.7], [-8.064, 5.772, 12.742], [-4.1, 5.953, 12.892], [-8.096, 9.913, 12.984], [0.241, 5.724, 12.954], [-2.068, 3.944, 13.335], [0.191, 1.808, 13.542], [-6.27, 7.846, 13.669], [2.07, 3.844, 14.793], [-5.879, 5.73, 15.276], [-3.843, 7.941, 15.132], [-7.373, 11.417, 15.232], [-2.45, 2.468, 15.452], [-0.5, 4.441, 15.443], [-8.406, 6.765, 15.32], [-9.418, 9.29, 15.389], [-3.166, 5.155, 15.479], [0.143, 1.8, 16.976], [-6.417, 8.624, 16.423], [-1.162, 7.135, 16.456], [-9.881, 7.439, 17.412], [-4.41, 6.536, 17.36], [1.408, 4.63, 17.331], [-8.716, 10.637, 17.838], [-7.365, 5.492, 17.78], [-2.165, 4.176, 17.958], [-8.122, 7.98, 19.391], [-2.712, 6.899, 19.383], [-1.459, 1.282, 19.678], [-10.76, 8.792, 19.597], [-5.427, 7.469, 19.63], [-0.046, 6.084, 19.12], [-6.216, 10.096, 19.689], [-4.678, 4.802, 19.438], [0.444, 3.404, 19.517], [-8.726, 10.781, 21.195], [-7.431, 5.395, 21.023], [-2.085, 3.899, 21.171], [-6.849, 8.412, 21.697], [-0.985, 7.032, 21.42], [0.167, 1.947, 21.742], [-9.64, 7.704, 22.101], [-4.274, 6.262, 22.009], [0.964, 4.915, 22.112]]}}, {"contact_face": "(311)", "contact_strains_percent": [5.7, -4.4], "area_angstrom2": 48.4, "formula": "Al10As21Er14Ga11Pt22", "electron_barrier_eV": 0.33, "hole_barrier_eV": 1.41, "interface_energy_J_per_m2": 0.46, "rough_electron_barriers_at_the_semiconductors_upper_and_lower_faces_from_the_field_in_its_middle_eV": [0.13, 0.52], "depth_of_the_deepest_atom_whose_bonding_differs_from_the_bulks_angstrom": 4.2, "k_mesh": [6, 4, 1], "largest_force_eV_per_angstrom": 0.108, "relaxation_settled": true, "thickest_mixed_layer_angstrom": 2.1, "contact_atoms": 36, "contact_atoms_over_3.6_angstrom_from_the_semiconductors": 19, "structure_from_the_learned_potential": {"lattice_angstrom": [[4.015, 4.015, 0.0], [-8.029, 4.015, 0.0], [-1.476, 0.983, 34.685]], "species": ["Pt", "Pt", "Er", "Pt", "Er", "Pt", "Er", "Pt", "Pt", "Al", "Er", "As", "As", "As", "Ga", "Ga", "Ga", "As", "As", "As", "Al", "Al", "Al", "As", "As", "As", "Ga", "Ga", "Ga", "As", "As", "As", "Al", "Al", "Al", "As", "As", "As", "Ga", "Ga", "Ga", "As", "As", "As", "Al", "Al", "Al", "As", "As", "As", "Er", "Er", "Er", "Ga", "Pt", "Ga", "Pt", "Pt", "Er", "Pt", "Pt", "Pt", "Pt", "Er", "Er", "Pt", "Er", "Pt", "Pt", "Pt", "Er", "Pt", "Er", "Pt", "Pt", "Pt", "Er", "Pt"], "cartesian_positions_angstrom": [[-1.095, 2.011, -13.155], [0.857, 3.907, -13.086], [-6.252, 4.779, -12.899], [-3.513, 5.658, -12.728], [-3.714, 2.549, -12.013], [-1.502, 4.301, -11.792], [3.075, 3.764, -11.031], [0.406, 2.484, -10.86], [-2.177, 6.723, -10.479], [-6.038, 5.002, -9.735], [-1.914, 3.955, -9.132], [-4.084, 2.116, -8.868], [-3.996, 6.0, -8.652], [-0.055, 1.945, -8.45], [-4.133, 3.957, -7.103], [0.18, 4.084, -7.112], [-4.03, 7.912, -7.105], [-6.06, 3.999, -5.662], [2.059, 4.024, -5.635], [-1.989, 4.02, -5.752], [-2.007, 6.022, -4.256], [2.007, 2.007, -4.256], [-2.007, 2.007, -4.256], [0.0, 6.022, -2.844], [-4.015, 6.022, -2.844], [0.0, 2.007, -2.844], [-4.015, 4.015, -1.422], [0.0, 0.0, -1.422], [0.0, 4.015, -1.422], [-6.022, 4.015, 0.0], [2.007, 4.015, 0.0], [-2.007, 4.015, 0.0], [-2.007, 6.022, 1.411], [2.007, 2.007, 1.411], [-2.007, 2.007, 1.411], [0.0, 6.022, 2.822], [-4.015, 6.022, 2.822], [0.0, 2.007, 2.822], [-4.015, 4.015, 4.245], [0.0, 0.0, 4.245], [0.0, 4.015, 4.245], [-6.026, 4.004, 5.671], [2.007, 3.992, 5.722], [-2.001, 4.021, 5.683], [-2.05, 6.032, 7.066], [-1.954, 2.03, 7.082], [1.956, 1.945, 7.106], [-4.007, 2.011, 8.593], [-4.039, 5.982, 8.622], [-0.015, 1.989, 8.775], [2.039, 3.963, 9.528], [-2.184, 4.145, 9.804], [-6.012, 3.731, 10.107], [0.462, 5.752, 11.352], [-1.798, 5.77, 12.229], [-5.291, 5.994, 11.658], [-3.8, 3.998, 12.286], [2.124, 4.293, 12.396], [-0.602, 2.942, 12.768], [-4.031, 6.546, 13.643], [-0.549, 0.843, 14.801], [-2.512, 4.709, 14.696], [1.563, 2.928, 14.773], [0.554, 5.796, 14.514], [-5.777, 4.134, 14.548], [-0.806, 3.191, 15.946], [-4.017, 6.358, 16.712], [-1.186, 5.623, 16.969], [0.941, 1.51, 16.994], [-3.177, 3.549, 17.114], [1.702, 4.59, 17.393], [-5.531, 3.883, 18.289], [-0.887, 3.19, 18.968], [1.99, 2.233, 19.378], [-3.902, 2.11, 19.315], [0.005, 0.187, 19.184], [-3.205, 5.458, 19.926], [1.824, 4.566, 20.631]]}, "structure_relaxed_in_r2scan": {"lattice_angstrom": [[4.015, 4.015, 0.0], [-8.029, 4.015, 0.0], [-1.48, 1.002, 34.543]], "species": ["Pt", "Pt", "Er", "Pt", "Er", "Pt", "Er", "Pt", "Pt", "Al", "Er", "As", "As", "As", "Ga", "Ga", "Ga", "As", "As", "As", "Al", "Al", "Al", "As", "As", "As", "Ga", "Ga", "Ga", "As", "As", "As", "Al", "Al", "Al", "As", "As", "As", "Ga", "Ga", "Ga", "As", "As", "As", "Al", "Al", "Al", "As", "As", "As", "Er", "Er", "Er", "Ga", "Pt", "Ga", "Pt", "Pt", "Er", "Pt", "Pt", "Pt", "Pt", "Er", "Er", "Pt", "Er", "Pt", "Pt", "Pt", "Er", "Pt", "Er", "Pt", "Pt", "Pt", "Er", "Pt"], "cartesian_positions_angstrom": [[-1.13, 2.009, -13.113], [0.859, 3.904, -13.056], [-6.251, 4.766, -12.838], [-3.518, 5.618, -12.687], [-3.733, 2.547, -12.041], [-1.506, 4.278, -11.772], [3.106, 3.748, -11.078], [0.447, 2.516, -10.846], [-2.126, 6.761, -10.52], [-6.026, 5.036, -9.706], [-1.889, 3.952, -9.186], [-4.083, 2.143, -8.829], [-3.988, 5.984, -8.623], [-0.072, 1.933, -8.448], [-4.13, 3.955, -7.095], [0.169, 4.089, -7.118], [-4.037, 7.901, -7.108], [-6.07, 4.002, -5.645], [2.054, 4.02, -5.627], [-1.991, 4.024, -5.727], [-2.007, 6.022, -4.256], [2.007, 2.007, -4.256], [-2.007, 2.007, -4.256], [0.0, 6.022, -2.844], [-4.015, 6.022, -2.844], [0.0, 2.007, -2.844], [-4.015, 4.015, -1.422], [0.0, 0.0, -1.422], [0.0, 4.015, -1.422], [-6.022, 4.015, 0.0], [2.007, 4.015, 0.0], [-2.007, 4.015, 0.0], [-2.007, 6.022, 1.411], [2.007, 2.007, 1.411], [-2.007, 2.007, 1.411], [0.0, 6.022, 2.822], [-4.015, 6.022, 2.822], [0.0, 2.007, 2.822], [-4.015, 4.015, 4.245], [0.0, 0.0, 4.245], [0.0, 4.015, 4.245], [-6.02, 3.996, 5.673], [2.007, 4.0, 5.71], [-2.002, 4.02, 5.662], [-2.035, 6.014, 7.091], [-1.936, 2.041, 7.091], [1.956, 1.944, 7.116], [-3.976, 2.004, 8.6], [-4.037, 5.985, 8.619], [-0.012, 1.998, 8.749], [2.054, 3.97, 9.558], [-2.226, 4.167, 9.87], [-5.981, 3.698, 10.16], [0.469, 5.774, 11.344], [-1.806, 5.772, 12.214], [-5.28, 6.01, 11.627], [-3.841, 4.019, 12.294], [2.132, 4.305, 12.37], [-0.632, 2.976, 12.842], [-4.029, 6.556, 13.657], [-0.577, 0.842, 14.8], [-2.51, 4.684, 14.662], [1.53, 2.926, 14.72], [0.567, 5.845, 14.505], [-5.814, 4.155, 14.495], [-0.801, 3.2, 15.96], [-3.999, 6.363, 16.644], [-1.162, 5.691, 16.851], [0.962, 1.504, 16.958], [-3.164, 3.6, 17.101], [1.707, 4.551, 17.338], [-5.517, 3.894, 18.277], [-0.911, 3.211, 18.913], [1.924, 2.226, 19.342], [-3.899, 2.047, 19.196], [-0.002, 0.143, 19.114], [-3.246, 5.45, 19.839], [1.841, 4.58, 20.566]]}}, {"contact_face": "(100)", "contact_strains_percent": [5.7, 5.7], "area_angstrom2": 64.5, "formula": "Al15As32Er16Ga16Pt27", "electron_barrier_eV": 0.52, "hole_barrier_eV": 1.22, "interface_energy_J_per_m2": 0.57, "rough_electron_barriers_at_the_semiconductors_upper_and_lower_faces_from_the_field_in_its_middle_eV": [0.19, 0.85], "k_mesh": [4, 4, 1], "largest_force_eV_per_angstrom": 0.102, "relaxation_settled": true, "thickest_mixed_layer_angstrom": 0.4, "contact_atoms": 43, "contact_atoms_over_3.6_angstrom_from_the_semiconductors": 23, "structure_from_the_learned_potential": {"lattice_angstrom": [[8.029, 0.0, 0.0], [0.0, 8.029, 0.0], [-0.396, -1.341, 35.521]], "species": ["Er", "Er", "Pt", "Pt", "Pt", "Pt", "Er", "Er", "Pt", "Al", "Pt", "Pt", "Al", "Al", "As", "As", "As", "As", "Ga", "Ga", "Ga", "Ga", "As", "As", "As", "As", "Al", "Al", "Al", "Al", "As", "As", "As", "As", "Ga", "Ga", "Ga", "Ga", "As", "As", "As", "As", "Al", "Al", "Al", "Al", "As", "As", "As", "As", "Ga", "Ga", "Ga", "Ga", "As", "As", "As", "As", "Al", "Al", "Al", "Al", "As", "As", "As", "As", "Ga", "Ga", "Ga", "Ga", "As", "As", "As", "As", "Er", "Er", "Er", "Er", "Pt", "Pt", "Pt", "Pt", "Er", "Er", "Pt", "Pt", "Pt", "Pt", "Er", "Er", "Pt", "Pt", "Pt", "Pt", "Er", "Er", "Pt", "Pt", "Pt", "Pt", "Er", "Er", "Pt", "Pt", "Pt", "Pt"], "cartesian_positions_angstrom": [[6.85, 1.684, -13.124], [2.696, 5.695, -13.057], [7.822, 6.882, -12.362], [4.148, 2.43, -12.213], [5.74, 4.696, -12.015], [1.994, 0.66, -12.093], [0.392, 4.19, -10.973], [4.713, 7.721, -11.099], [3.269, 4.348, -10.646], [8.042, 0.509, -10.547], [6.255, 2.28, -10.222], [1.734, 6.684, -10.201], [2.449, 2.032, -10.067], [5.706, 4.889, -9.603], [7.857, 6.014, -8.627], [3.718, 6.09, -8.638], [0.159, 2.131, -8.564], [4.318, 1.943, -8.525], [3.988, 4.008, -7.14], [7.997, 0.025, -7.149], [4.022, 8.033, -7.053], [0.034, 4.122, -7.038], [6.036, -0.008, -5.666], [6.01, 4.03, -5.691], [1.977, -0.003, -5.702], [2.035, 4.012, -5.661], [6.022, 6.022, -4.256], [6.022, 2.007, -4.256], [2.007, 6.022, -4.256], [2.007, 2.007, -4.256], [0.0, 6.022, -2.844], [0.0, 2.007, -2.844], [4.015, 6.022, -2.844], [4.015, 2.007, -2.844], [0.0, 0.0, -1.422], [0.0, 4.015, -1.422], [4.015, 0.0, -1.422], [4.015, 4.015, -1.422], [6.022, 0.0, 0.0], [6.022, 4.015, 0.0], [2.007, 0.0, 0.0], [2.007, 4.015, 0.0], [6.022, 6.022, 1.411], [6.022, 2.007, 1.411], [2.007, 6.022, 1.411], [2.007, 2.007, 1.411], [0.0, 6.022, 2.822], [0.0, 2.007, 2.822], [4.015, 6.022, 2.822], [4.015, 2.007, 2.822], [0.0, 0.0, 4.245], [0.0, 4.015, 4.245], [4.015, 0.0, 4.245], [4.015, 4.015, 4.245], [6.024, -0.008, 5.69], [6.021, 4.017, 5.692], [2.006, -0.01, 5.685], [2.011, 4.016, 5.696], [6.007, 6.021, 7.085], [1.986, 1.996, 7.065], [6.046, 2.004, 7.07], [2.02, 6.024, 7.088], [4.014, 1.989, 8.468], [8.025, 6.015, 8.497], [4.015, 6.04, 8.557], [8.031, 1.983, 8.54], [8.038, 7.959, 9.943], [3.978, 3.938, 9.882], [3.972, 0.084, 9.954], [8.003, 4.048, 9.909], [1.986, 7.996, 11.57], [5.949, 3.916, 11.511], [1.994, 3.979, 11.554], [6.056, 7.981, 11.649], [3.97, 5.981, 12.021], [8.06, 1.988, 12.123], [7.727, 5.778, 12.906], [3.94, 1.947, 12.989], [7.504, 3.254, 14.509], [3.78, 7.209, 14.462], [5.137, 4.811, 14.271], [1.35, 1.35, 14.526], [6.437, 0.344, 15.158], [2.274, 4.27, 15.084], [7.44, 5.628, 15.795], [3.696, 1.459, 15.855], [1.723, 7.302, 16.173], [5.682, 3.377, 16.487], [4.579, 6.094, 16.95], [0.458, 2.252, 17.134], [5.412, 1.187, 17.997], [1.342, 5.187, 17.792], [7.596, 7.402, 17.838], [3.326, 3.161, 17.896], [6.628, 4.359, 18.971], [2.683, 0.256, 18.719], [5.591, 7.094, 19.666], [1.359, 3.35, 19.794], [7.453, 1.25, 19.816], [3.395, 5.264, 19.62], [0.586, 6.504, 20.554], [4.398, 2.37, 20.63], [1.591, 1.276, 21.522], [5.294, 5.172, 21.562], [3.491, 7.252, 21.415], [7.425, 3.207, 21.687]]}, "structure_relaxed_in_r2scan": {"lattice_angstrom": [[8.029, 0.0, 0.0], [0.0, 8.029, 0.0], [-0.489, -1.335, 35.344]], "species": ["Er", "Er", "Pt", "Pt", "Pt", "Pt", "Er", "Er", "Pt", "Al", "Pt", "Pt", "Al", "Al", "As", "As", "As", "As", "Ga", "Ga", "Ga", "Ga", "As", "As", "As", "As", "Al", "Al", "Al", "Al", "As", "As", "As", "As", "Ga", "Ga", "Ga", "Ga", "As", "As", "As", "As", "Al", "Al", "Al", "Al", "As", "As", "As", "As", "Ga", "Ga", "Ga", "Ga", "As", "As", "As", "As", "Al", "Al", "Al", "Al", "As", "As", "As", "As", "Ga", "Ga", "Ga", "Ga", "As", "As", "As", "As", "Er", "Er", "Er", "Er", "Pt", "Pt", "Pt", "Pt", "Er", "Er", "Pt", "Pt", "Pt", "Pt", "Er", "Er", "Pt", "Pt", "Pt", "Pt", "Er", "Er", "Pt", "Pt", "Pt", "Pt", "Er", "Er", "Pt", "Pt", "Pt", "Pt"], "cartesian_positions_angstrom": [[6.818, 1.711, -13.09], [2.656, 5.739, -12.999], [7.934, 6.872, -12.425], [4.224, 2.438, -12.222], [5.79, 4.679, -11.976], [2.042, 0.67, -12.032], [0.385, 4.206, -10.948], [4.687, 7.755, -11.088], [3.28, 4.367, -10.675], [8.056, 0.491, -10.593], [6.293, 2.262, -10.238], [1.755, 6.678, -10.16], [2.422, 2.083, -10.059], [5.741, 4.934, -9.597], [7.863, 6.011, -8.589], [3.744, 6.086, -8.638], [0.189, 2.122, -8.55], [4.316, 1.937, -8.54], [3.977, 3.988, -7.165], [7.98, 0.027, -7.15], [4.004, 8.046, -7.067], [0.037, 4.103, -7.044], [6.017, -0.005, -5.658], [6.001, 4.023, -5.688], [1.964, -0.005, -5.688], [2.036, 4.015, -5.651], [6.022, 6.022, -4.256], [6.022, 2.007, -4.256], [2.007, 6.022, -4.256], [2.007, 2.007, -4.256], [0.0, 6.022, -2.844], [0.0, 2.007, -2.844], [4.015, 6.022, -2.844], [4.015, 2.007, -2.844], [0.0, 0.0, -1.422], [0.0, 4.015, -1.422], [4.015, 0.0, -1.422], [4.015, 4.015, -1.422], [6.022, 0.0, 0.0], [6.022, 4.015, 0.0], [2.007, 0.0, 0.0], [2.007, 4.015, 0.0], [6.022, 6.022, 1.411], [6.022, 2.007, 1.411], [2.007, 6.022, 1.411], [2.007, 2.007, 1.411], [0.0, 6.022, 2.822], [0.0, 2.007, 2.822], [4.015, 6.022, 2.822], [4.015, 2.007, 2.822], [0.0, 0.0, 4.245], [0.0, 4.015, 4.245], [4.015, 0.0, 4.245], [4.015, 4.015, 4.245], [6.024, 0.003, 5.684], [6.024, 4.023, 5.687], [2.008, -0.005, 5.678], [2.013, 4.022, 5.69], [6.008, 6.031, 7.109], [1.992, 2.001, 7.088], [6.066, 2.013, 7.098], [2.039, 6.032, 7.116], [4.025, 2.01, 8.477], [8.035, 6.029, 8.505], [4.029, 6.062, 8.583], [8.052, 1.993, 8.559], [8.051, 7.96, 9.984], [3.968, 3.952, 9.915], [3.989, 0.119, 9.996], [8.003, 4.068, 9.937], [2.011, 8.009, 11.598], [5.952, 3.904, 11.522], [1.998, 4.03, 11.599], [6.081, 8.002, 11.681], [4.005, 6.004, 12.091], [8.082, 2.009, 12.165], [7.676, 5.769, 13.0], [3.946, 1.982, 13.06], [7.505, 3.248, 14.497], [3.759, 7.225, 14.479], [5.11, 4.789, 14.275], [1.348, 1.316, 14.506], [6.342, 0.29, 15.183], [2.23, 4.183, 15.109], [7.394, 5.633, 15.736], [3.688, 1.497, 15.799], [1.766, 7.33, 16.25], [5.755, 3.356, 16.499], [4.523, 5.981, 16.927], [0.442, 2.139, 17.102], [5.337, 1.245, 18.005], [1.247, 5.197, 17.751], [7.485, 7.419, 17.705], [3.286, 3.227, 17.765], [6.723, 4.365, 18.91], [2.78, 0.227, 18.69], [5.516, 7.049, 19.546], [1.331, 3.295, 19.691], [7.439, 1.18, 19.747], [3.3, 5.236, 19.554], [0.566, 6.632, 20.477], [4.33, 2.501, 20.528], [1.667, 1.202, 21.334], [5.308, 5.1, 21.395], [3.493, 7.121, 21.394], [7.414, 3.117, 21.597]]}}], "notes_on_the_results": {"notes": ["at electron barriers under 0.18 eV the Fermi level is inside r²SCAN's own conduction band, whose electrons may hold the barrier up", "in 1 of its 3 cells the two crystals have mixed, so the interface isn't abrupt: the barrier there is that of the mixed layer found, and not of the contact's own crystal and face, and the interface energy includes the heat of that reaction, as far as this thin cell and short search let it go", "the search could add or remove atoms at the chemical potentials given, as if from a reservoir, and the interface energy includes what that gained; had the two crystals been their only source, with pure elements left over or the alloy's proportions shifted, the same cells would give 1.20 J/m², or less if those elements reacted in turn", "along (001) this ordered alloy is a stack of pure planes, and the search tried only three of each face's four endings, so which parent compound's layer meets the contact, and a surplus of up to a plane, may come from that limit or from only a slight preference"]}, "run_times": ["structure search with the learned potential PET-MAD, 3 runs (78 to 136 atoms): 367 to 560 s each on 16 vCPUs (AMD EPYC, Intel Xeon).", "r²SCAN relaxation in our DFT code, 3 runs (78 to 136 atoms): 79 to 274 s each on 16 vCPUs (AMD EPYC, Intel Xeon).", "r²SCAN single point in our DFT code (136 atoms): 845 s on 16 vCPUs (AMD EPYC).", "r²SCAN single point in our DFT code, 2 runs (78 to 106 atoms): 96 to 149 s each on 16 vCPUs (AMD EPYC)."]}